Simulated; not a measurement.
{"formula": "SrLu2S4", "space_group": "Pnma", "property": "Bader charges", "method": {"name": "r²SCAN, with Bader's analysis of the density", "program": "our DFT code", "known_error": "In our tests on over 100 crystals, our DFT code's and VASP's mean charges of an element differed by 0.01 e in the median, and by about 0.3 e at most, in perchlorates, where our DFT code's match a calculation with all the electrons."}, "notes": ["A Bader charge is not an oxidation state: in a salt it's usually smaller, and in an alloy it also counts how the atoms share the space.", "Our own script averages the atoms' charges, and gives any maximum of the density on a bond between two like atoms of a non-metal or metalloid to those atoms.", "The remaining notes are on the crystal's structure and ground state.", "The gap in r²SCAN is typically 20 to 30% too narrow, by our tests."], "structure": {"cell": {"a": 11.923, "b": 3.907, "c": 14.097}, "sites": [["Sr", "4c", 0.2404, 0.25, 0.1637], ["Lu", "4c", 0.0625, 0.25, 0.3894], ["Lu", "4c", 0.0824, 0.25, 0.9006], ["S", "4c", 0.0877, 0.25, 0.5763], ["S", "4c", 0.2951, 0.25, 0.8323], ["S", "4c", 0.374, 0.25, 0.528], ["S", "4c", 0.4733, 0.25, 0.2842]], "relaxed_in": "r²SCAN", "starting_structure": "a calculated one from the Materials Project"}, "values": {"mean_charges_e": {"Sr": 1.56, "Lu": 2.0, "S": -1.39}, "mean_basin_volumes_Å3": {"Sr": 18.6, "Lu": 13.8, "S": 29.5}}, "ground_state": {"method": "r²SCAN", "program": "our DFT code", "energy_above_hull_meV_per_atom": 0, "magnetic_order": "none"}, "run_times": {"this_property": ["Our DFT code, r²SCAN single point with Bader charges (28 atoms, 56 k-points): 31 s on 16 vCPUs (AMD EPYC)."]}}